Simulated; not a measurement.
{"formula": "Sr2RhPt3Bi4", "space_group": "P-4m2", "property": "Bader charges", "method": {"name": "r²SCAN+rVV10, with Bader's analysis of the density", "program": "our DFT code", "known_error": "In our tests on over 100 crystals, our DFT code's and VASP's mean charges of an element differed by 0.01 e in the median, and by about 0.3 e at most, in perchlorates, where our DFT code's match a calculation with all the electrons."}, "notes": ["Sites are numbered by element in the order of the structure's list, and are given only where an element's atoms differ by 0.05 e or more.", "A Bader charge is not an oxidation state: in a salt it's usually smaller, and in an alloy it also counts how the atoms share the space.", "Our own script averages the atoms' charges, and gives any maximum of the density on a bond between two like atoms of a non-metal or metalloid to those atoms.", "Electrons between the atoms, as in an electride, count as an atom's unless the density has a maximum there.", "The values leave out spin–orbit coupling."], "values": {"mean_charges_e": {"Sr": 1.45, "Rh": -0.64, "Pt": -1.09, "Bi": 0.25}, "charges_of_unlike_sites_e": {"Pt1": -0.98, "Pt2": -1.14, "Bi1": 0.3, "Bi2": 0.29, "Bi3": 0.21}, "mean_basin_volumes_Å3": {"Sr": 20.2, "Rh": 23.3, "Pt": 27.5, "Bi": 25.9}}, "structure": {"cell": {"a": 4.817, "c": 10.756}, "sites": [["Sr", "2g", 0, 0.5, 0.2376], ["Rh", "1a", 0, 0, 0], ["Pt", "1b", 0.5, 0.5, 0], ["Pt", "2g", 0, 0.5, 0.6295], ["Bi", "1c", 0.5, 0.5, 0.5], ["Bi", "1d", 0, 0, 0.5], ["Bi", "2g", 0, 0.5, 0.8796]], "relaxed_in": "r²SCAN+rVV10", "starting_structure": "a calculated one from the Alexandria database"}, "ground_state": {"method": "r²SCAN+rVV10", "program": "our DFT code", "energy_above_hull_meV_per_atom": 72, "magnetic_order": "none"}, "run_times": {"this_property": ["Our DFT code, r²SCAN+rVV10 single point with Bader charges (10 atoms, 384 k-points): 65 s on 4 vCPUs (Intel Xeon)."]}}